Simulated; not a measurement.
{"formula": "AgNiSe2", "space_group": "R-3m", "property": "magnetic ground state among collinear orders", "method": {"name": "r²SCAN", "program": "dft", "known_error": "On metals of V to Ni other than oxides and halides in our tests, it told rightly whether a magnet has a net moment or is an antiferromagnet in 82 of 96, made strong magnets' net moments 14% too large on average, and gave moments to 13 of 22 that have no magnetic order. Its competing phases and elements may have used any of our builds. Put on one zero, their energies agreed within 0.13 meV per atom in nine of ten, but about one magnetic run in fifty ended in another state."}, "notes": ["The moments are spins alone, and a site's is that within a sphere whose radius is about 0.4 of its atom's shortest bond.", "The polarisation is averaged over about 0.1 eV.", "Moments that are too large can reverse the polarisation's sign, as they do in iron.", "In our tests r²SCAN made most magnetic metals' net moments too large, a few by over half. A weak moment can be several times too large, and even a large one may not be real.", "Without a U, r²SCAN can turn an insulating sulfide or selenide with moments into a metal, as r²SCAN did GaV₄S₈ in our tests, though most such metals had no gap in HSE06 either."], "caution": "Some of these results are doubtful; see the notes after them.", "values": {"magnetic_order": "ferromagnetic", "kind_of_order_is_decided_in_this_method": true, "net_moment_μB_per_formula_unit": 0.96, "magnetisation_T": 0.15, "site_moments_μB": {"Ni": 0.91}, "spin_polarisation_at_fermi_level_percent": 54, "list_of_orders": [{"order": "parallel spins", "energy_meV_per_magnetic_atom": 0}, {"order": "spins opposed in none of the Ni–Ni pairs at 3.60 Å and half at 6.83 Å", "energy_meV_per_magnetic_atom": 9.6}, {"order": "spins opposed in 2/3 of the Ni–Ni pairs at 3.60 Å and 2/3 at 6.83 Å", "energy_meV_per_magnetic_atom": 16.3}, {"order": "spins opposed in 2/3 of the Ni–Ni pairs at 3.60 Å and 1/3 at 6.83 Å", "energy_meV_per_magnetic_atom": 31}]}, "structure": {"cell": {"a": 3.601, "c": 19.53}, "sites": [["Ag", "3a", 0, 0, 0], ["Ni", "3b", 0, 0, 0.5], ["Se", "6c", 0, 0, 0.2349]], "relaxed_in": "r²SCAN", "starting_structure": "a calculated one from the Alexandria database"}, "ground_state": {"method": "r²SCAN", "program": "dft", "energy_above_hull_meV_per_atom": 49}, "notes_on_the_results": {"notes": ["By their coarse meshes of k-points, the list's energies can be several meV off.", "This is the lowest state found from nine collinear starts. The list's distances and energies, per Ni, are from rougher runs with fewer k-points, on the structure relaxed from parallel spins. With the two compared states relaxed and with the full k-points, the best other state of short period (spins opposed in 2/3 of the pairs at 3.60 Å and 2/3 at 6.83 Å) lies 21 meV per Ni higher. An order that turns over less often, as with two layers up and two down, or unevenly, as with one spin in four, lies closer to parallel spins, at +8.3 meV per Ni with the full k-points, but isn't counted as the best other state. The list leaves out further states, from +33 up."]}}